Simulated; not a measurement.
{"formula": "Cs4RbI5", "space_group": "Immm", "property": "spin–orbit splittings at the band edges", "method": {"name": "r²SCAN with spin–orbit coupling", "program": "dft", "known_error": "In our tests on 11 semiconductors with no atom heavier than tellurium, r²SCAN's split-off energies were typically 5% under the measured ones (in Carrier and Wei, arXiv:cond-mat/0403409), while its gaps are usually too narrow, and its spin splittings have had only one test against measurement (Sakano et al., arXiv:1205.3005)."}, "notes": ["The bands, and so the gap, were made self-consistent with spin–orbit coupling, with no atom moved.", "The crystal has an inversion, which with time reversal keeps every level twofold, so no band's spins are split.", "The remaining notes are on the crystal's structure and ground state.", "The gap of a halide in r²SCAN+rVV10 is typically 25 to 35% too narrow, by our tests.", "With spin–orbit coupling a gap in r²SCAN+rVV10 is usually too narrow, so it needn't be nearer the real one than the gap without."], "caution": "Some of these results are doubtful; see the notes after them.", "structure": {"cell": {"a": 5.363, "b": 7.612, "c": 26.919}, "sites": [["Cs", "4i", 0, 0, 0.1965], ["Cs", "4i", 0, 0, 0.4], ["Rb", "2a", 0, 0, 0], ["I", "2d", 0.5, 0, 0.5], ["I", "4j", 0.5, 0, 0.0938], ["I", "4j", 0.5, 0, 0.2981]], "relaxed_in": "r²SCAN+rVV10", "starting_structure": "a calculated one from the Alexandria database"}, "values": {"r²SCAN_gap_without_the_coupling_eV": 4.54, "r²SCAN_gap_with_the_coupling_eV": 4.23, "valence_top_at": "Γ", "conduction_bottom_at": "Γ", "valence_spin_splitting_meV": 0, "valence_spin_splitting_coefficient_α_eV_Å": 0, "conduction_spin_splitting_meV": 0, "conduction_spin_splitting_coefficient_α_eV_Å": 0}, "ground_state": {"method": "r²SCAN+rVV10", "program": "dft", "energy_above_hull_meV_per_atom": 36, "magnetic_order": "none"}, "notes_on_the_results": {"notes": ["Without the coupling, the valence edge at Γ has three levels within 12 meV. With it, the second pair of levels there lies 4.7 meV lower than the first, and the third 203 meV lower. The closest fit to one threefold level has a split-off energy of 200 meV. That doesn't count as a value, since without the coupling another level lies only 97 meV beyond them, and may be among those pairs.", "Without the coupling, the conduction edge isn't a threefold level that lies clear of the other bands, so it gets no split-off energy."]}, "run_times": {"this_property": ["r²SCAN single point, 2 runs (10 atoms): 10 s (15 k-points) and 22 s (80 k-points) on 4 vCPUs (Intel Xeon).", "r²SCAN single point with band energies, 2 runs (10 atoms, 15 k-points): 12 s (bands at 4 k-points) and 36 s (bands at 38 k-points) on 4 vCPUs (Intel Xeon).", "r²SCAN+SOC single point with band energies (10 atoms, 15 k-points, with a search for the band edges over many further k-points): 11 s on 16 vCPUs (Intel Xeon).", "Together these used 8.3 vCPU-minutes."]}}